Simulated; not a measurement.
{"material": "amorphous SiO₂/largely crystalline HfO₂ with an oxide layer of 50% Ag and 50% Y, at 10.9×10¹⁴ cations/cm²", "family": "thinner and thicker dipole layers between amorphous silica and largely crystalline hafnia", "design": {"dopant": "Ag", "codopant": "Y", "share": 50, "cations": 12}, "added_cations_1e14_per_cm2": {"Ag": 5.44, "Y": 5.44}, "method": "Learned potentials made this structure. NEP89 quenched the two films, and PET-MAD relaxed them, and then, with every mass set to 25 u, melted the middle of the stack at 5000 K, held it at 3200 K for 4.5 ps, cooled it to 1400 K in 9 ps and then to 100 K, and relaxed it. r²SCAN at 500 eV (PAW, Γ point, dipole correction) then relaxed it for up to 12 steps, towards 0.12 eV/Å. Atoms tagged 0 stayed where the potentials put them, and those tagged 2 moved as one body. The undoped stacks' and crystalline oxides' values were calculated beforehand in the DFT code, with the same PAW files. A threshold shift is the vacuum step of a blank, which is the same stack with a layer of HfO₂, less this stack's. The blank's layer has as many cations as this one. What HSE06 adds to the blank is taken from a blank with eight. No cell was tested for whether bonds still join the silica to the hafnia.", "check_against_measurements": "At this dose the method failed its check. With La, Al and Y, mean shifts from the blank were 0.37 V off, where predicting no shift gives 0.29, though the three came out in the measured order. From the stack with no layer, which wasn't the check's zero, they were 0.20 V off. The measured values were interpolated or scaled from other doses, and the other elements and quantities are unchecked at this one. No measured shift was compared for Ag. Measured with Y alone, in other stacks: −0.14 V for 0.1 nm of its oxide, and −0.22 V for 0.7 nm (Zheng et al., IEEE Transactions on Electron Devices, 2022).", "limits": "There is no silicon channel, gate metal or fixed charge, and the layer was put at the interface by hand. The potentials have no explicit long-range electrostatics. PET-MAD's energies favour large dipoles more than r²SCAN's do, so it probably exaggerates differences between layers. The slab's free faces can set its gap. The melt's height is fixed by an assumed volume for each oxide, which the added thickness mostly repeats.", "note": "This is one small glass. Its step scatters from glass to glass by 0.6 to 1.2 V, depending on the layer, so only the mean of many is a prediction. A state's shares are as the DFT code divides it among the atoms, and another division would give other shares.", "zero_of_the_shifts": "The blank only adds HfO₂ to HfO₂, which should shift nothing, yet its vacuum step lies 0.41 ± 0.05 V from that of the stack with no layer, for an unknown cause. So the zero of these shifts is unsure by about that much, and those from the blank were mostly more negative than the measured ones.", "threshold_shift_of_all_cells_V": {"mean": -1.019, "standard_error": 0.088, "cells": 117, "mean_from_the_stack_with_no_layer": -0.579}, "r2SCAN": {"vacuum_step_hafnia_less_silica_eV": 0.963, "slab_gap_eV": 2.247, "highest_filled_state_shares": {"O": 0.92, "Si": 0.0, "Hf": 0.04, "Ag": 0.03, "Y": 0.0}, "lowest_empty_state_shares": {"O": 0.5, "Si": 0.08, "Hf": 0.01, "Ag": 0.4, "Y": 0.02}, "threshold_shift_V": -2.69, "largest_force_left_eV_per_angstrom": 0.116, "dopants": {"Ag": {"effective_coordination_number": 2.27, "oxygen_bond_angstrom": 2.208, "share_of_its_oxygens_on_Si": 0.54, "share_of_its_oxygens_on_Hf": 0.54}, "Y": {"effective_coordination_number": 4.81, "oxygen_bond_angstrom": 2.254, "share_of_its_oxygens_on_Si": 0.41, "share_of_its_oxygens_on_Hf": 0.59}}, "Si_O_Si_bridges": 43, "oxygens_on_one_Si": 10, "O_O_bonds": 0}, "structure_from_the_learned_potentials": {"cell_angstrom": [10.5, 10.5, 30.0], "elements": "O O O Si O Si Si Si Si O O O Si O O Si O O Si O Si O O Si O Si O Si O Si O O O O O Si O O Si O Si O O O O O O Si O O O O O O O Si O Si Si Si Si O Si O O O O O Si O O O O Hf O Hf Hf O O O O O O O O O Hf Hf O O O Hf O Hf O O O O Hf O Hf O O O Hf O Hf Hf O O O O Hf Hf Hf O Hf Hf O Hf O O O Hf Hf Hf O O O Hf O Hf O O O O O O O O Hf O O O Ag O Ag O O Ag O O Ag O O O O O Y O Y Y Y Y O Y Ag Ag", "tags": "101001111001011111000011000010001111110101010010000100011110101101010100221221221222211121211122222122112111212212211112111122121221112121111222111111111111111111111111", "positions_angstrom": [[2.371, 4.802, 10.538], [8.64, 5.703, 7.619], [2.285, 9.805, 9.214], [5.654, 4.928, 6.809], [6.681, 10.021, 8.918], [6.159, 1.008, 9.138], [2.612, 4.332, 12.085], [5.838, 8.153, 10.637], [1.31, 4.644, 9.306], [6.353, 4.644, 8.255], [8.553, 8.902, 7.5], [2.108, 2.78, 12.225], [1.719, 0.686, 8.6], [8.466, 0.367, 12.062], [9.729, 5.215, 12.231], [9.771, 10.06, 11.469], [4.837, 0.978, 10.044], [0.589, 0.539, 11.836], [2.967, 1.622, 6.03], [2.766, 3.223, 5.719], [8.082, 9.222, 8.998], [2.188, 3.916, 8.088], [7.35, 8.038, 9.952], [1.973, 1.342, 11.465], [8.873, 7.211, 5.471], [7.969, 4.474, 8.465], [9.904, 9.843, 5.459], [2.728, 4.519, 6.673], [1.897, 5.151, 13.258], [0.227, 0.651, 6.0], [0.451, 7.987, 6.841], [4.494, 1.259, 5.537], [8.574, 2.929, 11.871], [9.339, 9.833, 9.878], [8.103, 4.653, 10.042], [2.986, 8.338, 9.431], [1.719, 1.67, 9.89], [5.714, 6.769, 11.515], [8.563, 2.838, 6.078], [3.352, 0.589, 11.964], [8.208, 5.837, 6.048], [7.305, 1.788, 9.987], [2.876, 1.287, 7.625], [1.146, 10.367, 15.681], [8.455, 3.114, 7.691], [5.592, 3.574, 5.943], [4.273, 4.591, 12.214], [9.53, 8.482, 6.287], [0.432, 0.506, 7.616], [6.58, 5.996, 6.0], [1.726, 0.815, 5.338], [2.341, 7.712, 10.729], [4.114, 5.325, 6.934], [0.811, 6.047, 8.627], [7.326, 1.817, 5.662], [5.038, 6.014, 12.808], [5.59, 9.458, 11.657], [4.925, 0.454, 11.58], [2.514, 9.519, 15.366], [1.43, 6.865, 7.375], [7.604, 1.664, 11.599], [1.761, 5.754, 6.224], [9.292, 4.216, 11.092], [0.01, 3.907, 9.988], [8.563, 4.352, 5.392], [6.089, 1.452, 12.274], [5.712, 1.647, 7.776], [4.633, 8.286, 9.56], [5.797, 2.002, 6.205], [10.057, 8.712, 12.272], [2.737, 7.598, 8.005], [9.898, 2.016, 5.696], [8.037, 3.15, 22.848], [9.511, 10.149, 24.233], [9.861, 8.681, 17.278], [9.512, 3.149, 24.233], [1.673, 8.398, 23.13], [7.379, 8.432, 15.617], [0.307, 4.897, 24.6], [2.786, 6.648, 22.845], [1.58, 1.367, 21.044], [5.508, 6.65, 22.651], [8.366, 1.4, 24.661], [3.114, 4.899, 24.659], [8.035, 6.652, 22.849], [1.336, 5.101, 16.259], [2.126, 10.108, 20.24], [7.795, 9.17, 17.531], [0.306, 8.399, 24.604], [7.198, 1.174, 21.111], [5.506, 10.149, 22.652], [7.046, 6.703, 20.071], [8.744, 0.425, 16.91], [0.532, 6.598, 20.251], [0.26, 3.148, 22.645], [5.555, 1.398, 24.608], [2.789, 3.149, 22.845], [8.366, 8.401, 24.662], [4.26, 3.148, 24.235], [9.363, 3.063, 14.984], [6.924, 1.4, 23.137], [3.113, 1.4, 24.658], [9.338, 2.2, 20.328], [7.362, 7.265, 18.109], [6.925, 4.9, 23.135], [3.843, 10.355, 15.823], [7.301, 2.932, 19.956], [9.187, 0.271, 20.839], [0.257, 10.148, 22.646], [7.015, 4.741, 20.794], [0.258, 6.649, 22.646], [8.367, 4.902, 24.66], [8.45, 2.356, 16.608], [6.922, 8.4, 23.138], [1.676, 4.897, 23.13], [3.308, 3.014, 16.633], [1.588, 3.524, 17.523], [0.34, 0.048, 17.53], [8.009, 10.026, 19.423], [4.257, 10.148, 24.236], [0.086, 10.209, 19.574], [4.065, 9.583, 20.069], [1.493, 4.988, 21.083], [0.304, 6.992, 16.71], [1.674, 1.399, 23.129], [9.511, 6.649, 24.233], [6.517, 2.01, 16.052], [5.555, 4.898, 24.605], [0.219, 4.401, 18.931], [4.258, 6.648, 24.235], [5.51, 3.148, 22.651], [5.951, 10.249, 20.124], [1.374, 6.962, 18.472], [9.158, 5.96, 16.036], [3.113, 8.399, 24.657], [1.522, 8.32, 20.964], [0.306, 1.4, 24.601], [2.46, 8.116, 16.308], [0.194, 2.075, 17.345], [7.862, 3.432, 18.156], [0.765, 3.234, 20.432], [2.785, 10.149, 22.846], [8.035, 10.15, 22.849], [5.554, 8.399, 24.61], [8.866, 8.553, 14.082], [5.804, 9.633, 18.08], [6.151, 3.582, 14.748], [3.883, 6.911, 13.443], [2.258, 10.379, 18.26], [10.493, 1.256, 14.328], [0.697, 7.052, 14.696], [5.74, 1.734, 19.208], [5.149, 4.415, 10.136], [2.513, 9.198, 13.809], [2.472, 3.138, 19.278], [6.107, 5.546, 13.937], [6.746, 8.466, 20.99], [4.785, 6.618, 16.554], [4.648, 1.45, 17.198], [9.125, 6.776, 20.114], [10.289, 4.961, 14.352], [1.584, 7.669, 12.714], [3.102, 6.144, 15.342], [4.091, 8.005, 18.175], [5.083, 6.564, 19.446], [6.937, 6.351, 16.108], [5.555, 9.371, 14.946], [3.896, 4.791, 19.682]]}, "structure_after_r2SCAN": {"cell_angstrom": [10.5, 10.5, 30.0], "elements": "O O O Si O Si Si Si Si O O O Si O O Si O O Si O Si O O Si O Si O Si O Si O O O O O Si O O Si O Si O O O O O O Si O O O O O O O Si O Si Si Si Si O Si O O O O O Si O O O O Hf O Hf Hf O O O O O O O O O Hf Hf O O O Hf O Hf O O O O Hf O Hf O O O Hf O Hf Hf O O O O Hf Hf Hf O Hf Hf O Hf O O O Hf Hf Hf O O O Hf O Hf O O O O O O O O Hf O O O Ag O Ag O O Ag O O Ag O O O O O Y O Y Y Y Y O Y Ag Ag", "tags": "101001111001011111000011000010001111110101010010000100011110101101010100221221221222211121211122222122112111212212211112111122121221112121111222111111111111111111111111", "positions_angstrom": [[2.29, 4.78, 10.556], [8.64, 5.703, 7.619], [2.27, 9.8, 9.202], [5.654, 4.928, 6.809], [6.681, 10.021, 8.918], [6.148, 1.005, 9.141], [2.522, 4.305, 12.105], [5.813, 8.178, 10.634], [1.283, 4.63, 9.293], [6.353, 4.644, 8.255], [8.553, 8.902, 7.5], [2.049, 2.75, 12.226], [1.719, 0.686, 8.6], [8.442, 0.397, 12.024], [9.752, 5.284, 12.107], [9.731, 10.061, 11.444], [4.822, 0.969, 10.032], [0.561, 0.503, 11.779], [2.967, 1.622, 6.03], [2.766, 3.223, 5.719], [8.082, 9.222, 8.998], [2.188, 3.916, 8.088], [7.33, 8.041, 9.954], [1.947, 1.311, 11.469], [8.873, 7.211, 5.471], [7.969, 4.474, 8.465], [9.904, 9.843, 5.459], [2.728, 4.519, 6.673], [1.772, 5.105, 13.266], [0.227, 0.651, 6.0], [0.451, 7.987, 6.841], [4.494, 1.259, 5.537], [8.576, 2.957, 11.836], [9.327, 9.864, 9.839], [8.074, 4.675, 10.032], [2.976, 8.339, 9.431], [1.722, 1.666, 9.887], [5.607, 6.795, 11.5], [8.563, 2.838, 6.078], [3.347, 0.595, 11.968], [8.208, 5.837, 6.048], [7.286, 1.813, 9.968], [2.876, 1.287, 7.625], [0.797, 10.29, 15.503], [8.455, 3.114, 7.691], [5.592, 3.574, 5.943], [4.177, 4.606, 12.211], [9.53, 8.482, 6.287], [0.432, 0.506, 7.616], [6.58, 5.996, 6.0], [1.726, 0.815, 5.338], [2.316, 7.675, 10.692], [4.114, 5.325, 6.934], [0.811, 6.047, 8.627], [7.326, 1.817, 5.662], [4.902, 6.06, 12.796], [5.589, 9.482, 11.647], [4.917, 0.476, 11.578], [2.192, 9.48, 15.183], [1.43, 6.865, 7.375], [7.589, 1.698, 11.579], [1.761, 5.754, 6.224], [9.286, 4.228, 11.041], [-0.041, 3.879, 9.904], [8.563, 4.352, 5.392], [6.073, 1.498, 12.247], [5.712, 1.647, 7.776], [4.62, 8.321, 9.544], [5.797, 2.002, 6.205], [9.932, 8.674, 12.176], [2.737, 7.598, 8.005], [9.898, 2.016, 5.696], [7.605, 3.285, 22.645], [9.079, 10.284, 24.03], [9.5, 8.704, 17.141], [9.08, 3.284, 24.03], [1.241, 8.534, 22.927], [7.064, 8.406, 15.471], [-0.125, 5.032, 24.397], [2.354, 6.784, 22.642], [1.172, 1.498, 20.838], [5.076, 6.786, 22.448], [7.934, 1.536, 24.458], [2.682, 5.034, 24.456], [7.603, 6.788, 22.646], [1.004, 5.15, 16.124], [1.746, 10.256, 20.05], [7.406, 9.219, 17.371], [-0.126, 8.535, 24.4], [6.797, 1.289, 20.903], [5.074, 10.285, 22.449], [6.665, 6.806, 19.953], [8.369, 0.446, 16.723], [0.15, 6.787, 20.144], [-0.172, 3.284, 22.442], [5.123, 1.534, 24.405], [2.357, 3.285, 22.642], [7.934, 8.537, 24.459], [3.828, 3.283, 24.032], [8.962, 3.105, 14.805], [6.492, 1.536, 22.934], [2.681, 1.535, 24.455], [8.936, 2.303, 20.109], [6.99, 7.338, 18.002], [6.493, 5.035, 22.932], [3.488, 10.373, 15.631], [6.902, 3.034, 19.753], [8.782, 0.383, 20.647], [-0.175, 10.283, 22.443], [6.642, 4.835, 20.6], [-0.174, 6.785, 22.443], [7.935, 5.037, 24.457], [8.071, 2.378, 16.435], [6.49, 8.536, 22.935], [1.244, 5.033, 22.927], [2.981, 3.146, 16.393], [1.214, 3.529, 17.336], [-0.038, 0.064, 17.344], [7.622, 10.135, 19.224], [3.825, 10.284, 24.033], [-0.298, 10.309, 19.387], [3.667, 9.674, 19.859], [1.043, 5.116, 20.858], [0.005, 7.044, 16.582], [1.242, 1.535, 22.926], [9.079, 6.785, 24.03], [6.145, 1.988, 15.883], [5.123, 5.034, 24.402], [-0.167, 4.365, 18.642], [3.826, 6.783, 24.032], [5.078, 3.284, 22.448], [5.552, 10.36, 19.927], [1.06, 7.04, 18.352], [8.872, 5.967, 15.955], [2.681, 8.534, 24.454], [1.125, 8.484, 20.785], [-0.126, 1.535, 24.398], [2.179, 8.077, 16.123], [-0.171, 2.082, 17.075], [7.451, 3.508, 17.935], [0.363, 3.341, 20.233], [2.353, 10.285, 22.642], [7.603, 10.286, 22.646], [5.122, 8.534, 24.407], [8.687, 8.464, 14.016], [5.415, 9.696, 17.888], [5.872, 3.6, 14.621], [3.718, 6.897, 13.441], [1.884, 10.512, 18.061], [10.219, 1.337, 14.313], [0.317, 7.078, 14.543], [5.338, 1.822, 18.988], [5.076, 4.542, 10.122], [2.203, 9.159, 13.629], [2.108, 3.195, 19.08], [6.003, 5.587, 13.883], [6.353, 8.601, 20.793], [4.512, 6.557, 16.504], [4.248, 1.499, 17.013], [8.751, 6.888, 19.942], [10.016, 4.98, 14.295], [1.373, 7.544, 12.615], [2.893, 5.994, 15.308], [3.708, 8.048, 18.049], [4.698, 6.642, 19.329], [6.665, 6.325, 16.072], [5.223, 9.342, 14.928], [3.506, 4.87, 19.395]]}, "run_times": ["melt and quench of 2 cells with the learned potential PET-MAD, 64 runs (168 atoms): 2,908 to 5,626 s each on 4 vCPUs (AMD EPYC, Intel Xeon).", "r²SCAN relaxation, 120 runs (168 atoms): 112 to 866 s each on 16 vCPUs (AMD EPYC, Intel Xeon).", "HSE06 single point, 4 runs (168 atoms): 666 to 1,757 s each on 16 vCPUs (AMD EPYC, Intel Xeon)."]}